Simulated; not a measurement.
{"property": "core-level binding energies and their shifts (XPS)", "surface": "fluorinated monoclinic HfO₂(-111), with 18.3 F per nm²", "species": "HfI4 (hafnium tetraiodide), adsorbed whole. 1 of its I is bonded to 1 Hf of the surface; its Hf is bonded to 2 F of the surface. Within the slab 2 Hf–F bonds opened and 2 Hf–F bonds formed.", "structure_from": "r²SCAN+rVV10 in our DFT code relaxed it, after a search with a learned potential. It's the lowest structure found in which the adsorbate stays whole, but the search also met a lower product of a reaction. In that functional it lies at -1.00 eV from the clean slab and the free adsorbate.", "series": ["Core levels after adsorption of compounds of Hf on fluorinated monoclinic HfO₂(-111), with 18.3 F per nm², changing the ligands", "Core levels after adsorption of the compounds MI4 on fluorinated monoclinic HfO₂(-111), with 18.3 F per nm², changing the central atom M", "Core levels after adsorption of HfI4 on monoclinic HfO₂(-111), changing how the surface is ended"], "slab": "The slab was cut from the bulk crystal, with 3 trilayers, of which the lowest is held. Some of the top layer's O were each exchanged for two F, at places that were sought with the learned potential PET-MAD and ranked in r²SCAN+rVV10. That layer is an oxyfluoride, with about a quarter of the F below the surface. Its back has the same ending, which is held too. Here its cell has 48 F, 37 Hf, 48 O and 4 I in all, on 1.31 nm², which makes 0.76 of the added species per nm². The clean face is metastable, as a rearranged form of a slab of 132 atoms lies about 2.0 eV lower in r²SCAN+rVV10.", "definition": "A binding energy is the energy that takes one electron out of that atom's core shell, with the other electrons relaxed and the nuclei held, as in the main line of an X-ray photoelectron spectrum (XPS). It counts from the clean face's vacuum level, with the substrate's own lines held where they are on the clean face, as spectra are aligned in practice. A measured spectrum counts from the sample's Fermi level, and so lies several eV lower, so it's the distances between the lines here, the substrate's included, that compare with one. A shift is this line less the other, so that a positive one is a higher binding energy. Its initial-state part is the change in the depth of the shell's Kohn–Sham level without a hole, and its final-state part is the rest, which is negative where the hole is better screened. Satellites, multiplets and vibrations are left out.", "method": "Plane-wave PAW DFT in VASP 6.6.1, in r²SCAN, HSE06 and PBEsol, all on that one structure, with a cutoff of 450 eV, real-space projectors, Gaussian smearing of 0.05 eV, the Γ point, and the Coulomb kernel cut off across the vacuum. The PAW files are F, Hf_sv_GW, O and I. Each energy is the difference of two self-consistent total energies, with and without the hole (ΔSCF). The hole is spherical and has no spin, and the rest of the core is frozen. The runs have no spin. The electron leaves the slab. Our own classical correction turns the thin slab, with a hole in every cell, into a thick solid with one hole. It treats the hole as a charge in a layered dielectric (after Komsa and Pasquarello, Phys. Rev. Lett. 110, 095505, 2013), whose permittivity is the slab's own answer to a field in r²SCAN. With a hole the bands' fillings are held, with few or no empty bands, so VASP's warnings of too few bands and of their order are expected. The energy is minimised until a step gains under 3 meV, or for at most 16 steps (twice, if those still gain over 30), in PBEsol from the ground state's orbitals, and then in each other functional from the last one's. That aims at the state which grows out of the ground state, though where the hole pulls an empty level down, electrons can drift into it. Charges are Bader's, from critic2, and count the hole's own. They're only a rough guide to a shift, since a hole makes its atom's basin swell, and the border between two atoms of one element moves easily. So a species' gain of Bader electrons overstates what the hole draws from the slab, most of all where its atom is bonded to the surface. A bond here is a distance within about 0.4 Å of the sum of two covalent radii.", "scale": "The calculation gives only differences, so each functional is made to match one measured line of each element, which no shift depends on: Hf 4f7/2 at 14.2 eV from the Fermi level in hafnium (as given by the X-Ray Data Booklet), with HSE06 made to match r²SCAN on HfCl4 gas instead; I 3d5/2 at 627.56 eV in HI gas (as given by Beach, 1985); F 1s at 694.31 eV in HF gas (as given by Beach, 1985); O 1s at 539.9 eV in H2O gas (as given by Ozaki et al., 2016). ", "known_errors": "Our lab check was on OH, water and small molecules on oxides, half of them on TiO₂. r²SCAN missed 14 measured shifts between two lines of one element in one sample by 0.30 eV on average, or 11% of their mean size (HSE06 by 0.31 eV and PBEsol by 0.29 eV), and by 1.1 at most, and had the right sign in 14 of the 14 of 0.2 eV or more. It missed 4 distances between lines of unlike elements by 0.34 eV on average, or 0.16% (HSE06 by 0.26 eV and PBEsol by 0.53 eV), and by 0.5 at most. That met our own marks. It had no case like this one, with such a species on this sort of substrate, so these values' errors may be larger. A transition metal's own line in a compound is less sure: r²SCAN missed 6 measured shifts of Ti, Cr, Fe and Co between gases by 0.45 eV on average, or 18% (HSE06 by 0.30 eV). The scale of Hf is set in a metallic crystal, and carries over to other materials less well. On such scales r²SCAN's binding energies of gases were off from measurements by -0.1 to +0.1 eV for Sn, -1.2 to -0.3 eV for Ti, -1.1 to -0.3 eV for Cr, +0.3 to +0.4 eV for Fe and +0.2 to +0.9 eV for Co (at most 0.3%), and no other element was tested. A distance between such a line and another element's has that error too, and shifts between like compounds should be surer. On the molecules by which we chose the PAW files, r²SCAN's shifts differed on average from those of all-electron PySCF, whose whole core relaxes, by 0.04 eV for Hf (2%; 3 molecules; 0.25 eV in the final-state part alone), 0.05 eV for I (1%; 3 molecules; 0.32 eV in the final-state part alone), 0.03 eV for F (3%; 8 molecules; 0.01 eV in the final-state part alone) and 0.03 eV for O (2%; 8 molecules; 0.05 eV in the final-state part alone). In tests on a few insulators and semiconductors, a line moved by 0.03 eV on average and 0.16 at most with the holes twice as far apart, at the same coverage (21 holes, in PBEsol); by 0.03 eV on average and 0.10 at most with a thicker slab (9 holes, in PBEsol); by 0.01 eV on average and 0.08 at most with a finer k-mesh (15 holes, in PBEsol); by 0.03 eV on average and 0.13 at most with a cutoff of 600 eV and exact projectors (9 holes, in r²SCAN). Between our thin slabs of one compound, the distance of the substrate's own lines from each other varies by up to about 0.4 eV (0.7 in SrTiO₃). No shift of a surface species from a free molecule was checked against measurements, and such a one also has the error of the face's vacuum level. The lines are for this coverage, and include the field of the species in the other cells. In three PBEsol tests outside metals, a quarter of the coverage moved a line by 0.14 to 0.37 eV, or 14 to 27% of the species' change to the vacuum level. A line also depends on its structure: bonds 0.02 Å shorter moved one molecule's Hf 4f by 0.22 eV.", "not_calculated": "The lines of 2 further sorts of atom in or beside the species.", "substrate": {"about": "Its own lines are of a hole on one atom near the clean slab's middle, which is only 5 Å under its outermost atoms, moved by their initial-state shifts to the mean of that element's atoms there.", "binding_energy_eV": {"Hf 4f7/2": {"r²SCAN": 23.8, "HSE06": 23.9, "PBEsol": 23.3}, "O 1s": {"r²SCAN": 537.84, "HSE06": 537.95, "PBEsol": 537.83}}, "standard_deviation_of_those_atoms'_levels_in_r²SCAN_eV": {"Hf": 0.08, "O": 0.21}, "electronic_permittivity_in_the_slab's_middle_in_r²SCAN": 4.4, "change_of_the_vacuum_level_from_the_clean_face's_in_r²SCAN_eV": 0.31}, "lines": [{"line": "Hf 4f7/2", "atom": "Hf1", "which_is": "Hf in HfI4, bonded to 4 I, and to 2 F of the surface", "atoms_like_it_with_itself": 1, "bond_lengths_ang": {"I": [2.68, 2.69, 2.72, 3.06], "surface F": [2.18, 2.24]}, "height_over_the_clean_face's_outermost_heavy_atom_ang": 1.5, "binding_energy_eV": {"r²SCAN": 23.01, "HSE06": 23.1, "PBEsol": 22.62}, "shifts": [{"from": "the substrate's own line", "eV": {"r²SCAN": -0.8, "HSE06": -0.8, "PBEsol": -0.68}, "initial-state_part_in_r²SCAN_eV": -0.42, "final-state_part_in_r²SCAN_eV": -0.38}, {"from": "free HfI4's Hf bonded to 4 I", "eV": {"r²SCAN": -0.29, "HSE06": -0.24, "PBEsol": -0.34}, "initial-state_part_in_r²SCAN_eV": 0.45, "final-state_part_in_r²SCAN_eV": -0.74}], "in_r²SCAN": {"bader_charge_without_and_with_the_hole_e": [2.17, 1.98], "species'_gain_of_bader_electrons_with_the_hole": 0.17, "correction_for_the_hole's_images_already_included_eV": 2.95}}, {"line": "I 3d5/2", "atom": "I2", "which_is": "I in HfI4, bonded to Hf, and to Hf of the surface", "atoms_like_it_with_itself": 1, "bond_lengths_ang": {"Hf": [3.06], "surface Hf": [2.96]}, "height_over_the_clean_face's_outermost_heavy_atom_ang": 0.7, "binding_energy_eV": {"r²SCAN": 625.44, "HSE06": 625.52, "PBEsol": 625.44}, "shifts": [{"from": "free HfI4's I bonded to Hf", "eV": {"r²SCAN": -0.86, "HSE06": -0.82, "PBEsol": -0.88}, "initial-state_part_in_r²SCAN_eV": 0.19, "final-state_part_in_r²SCAN_eV": -1.05}], "in_r²SCAN": {"bader_charge_without_and_with_the_hole_e": [-0.49, 0.11], "species'_gain_of_bader_electrons_with_the_hole": 0.24, "correction_for_the_hole's_images_already_included_eV": 2.73}}, {"line": "I 3d5/2", "atom": "I3", "which_is": "I in HfI4, bonded to Hf", "atoms_like_it_with_itself": 3, "bond_lengths_ang": {"Hf": [2.68]}, "height_over_the_clean_face's_outermost_heavy_atom_ang": 3.5, "binding_energy_eV": {"r²SCAN": 625.14, "HSE06": 625.2, "PBEsol": 625.18}, "shifts": [{"from": "free HfI4's I bonded to Hf", "eV": {"r²SCAN": -1.16, "HSE06": -1.14, "PBEsol": -1.13}, "initial-state_part_in_r²SCAN_eV": -0.33, "final-state_part_in_r²SCAN_eV": -0.83}], "in_r²SCAN": {"bader_charge_without_and_with_the_hole_e": [-0.47, 0.16], "species'_gain_of_bader_electrons_with_the_hole": 0.14, "range_of_the_like_atoms'_initial-state_shifts_from_this_one_eV": [-0.05, 0.01], "correction_for_the_hole's_images_already_included_eV": 3.03}}, {"line": "Hf 4f7/2", "atom": "Hf4", "which_is": "surface Hf bonded to 3 O and 4 F, and to I of the species", "atoms_like_it_with_itself": 1, "bond_lengths_ang": {"O": [1.98, 2.06, 2.26], "F": [2.12, 2.17, 2.18, 2.25], "species I": [2.96]}, "height_over_the_clean_face's_outermost_heavy_atom_ang": -2.3, "doubt": "Its energy was slow to settle, probably as electrons drifted into a level that the hole pulls down. So every functional's value may include some or all of that transfer, and a measured line may be split, or lie higher. ", "binding_energy_eV": {"r²SCAN": 24.43, "HSE06": 24.66, "PBEsol": 23.95}, "shifts": [{"from": "the substrate's own line", "eV": {"r²SCAN": 0.63, "HSE06": 0.76, "PBEsol": 0.66}, "initial-state_part_in_r²SCAN_eV": 0.89, "final-state_part_in_r²SCAN_eV": -0.26}], "in_r²SCAN": {"bader_charge_without_and_with_the_hole_e": [2.64, 2.63], "correction_for_the_hole's_images_already_included_eV": 2.66}}, {"line": "F 1s", "atom": "F5", "which_is": "surface F bonded to Hf, and to Hf of the species", "atoms_like_it_with_itself": 2, "bond_lengths_ang": {"Hf": [2.03], "species Hf": [2.18]}, "height_over_the_clean_face's_outermost_heavy_atom_ang": 0.0, "binding_energy_eV": {"r²SCAN": 692.07, "HSE06": 692.06, "PBEsol": 691.92}, "in_r²SCAN": {"bader_charge_without_and_with_the_hole_e": [-0.74, -0.02], "range_of_the_like_atoms'_initial-state_shifts_from_this_one_eV": [0.0, 0.1], "correction_for_the_hole's_images_already_included_eV": 2.7}}, {"line": "Hf 4f7/2", "atom": "Hf6", "which_is": "surface Hf bonded to 7 O and F", "atoms_like_it_with_itself": 1, "bond_lengths_ang": {"O": "2.05 to 2.23", "F": [2.55]}, "height_over_the_clean_face's_outermost_heavy_atom_ang": -5.5, "binding_energy_eV": {"r²SCAN": 23.74, "HSE06": 23.85, "PBEsol": 23.22}, "shifts": [{"from": "the substrate's own line", "eV": {"r²SCAN": -0.06, "HSE06": -0.05, "PBEsol": -0.07}, "initial-state_part_in_r²SCAN_eV": 0.0, "final-state_part_in_r²SCAN_eV": -0.06}], "in_r²SCAN": {"bader_charge_without_and_with_the_hole_e": [2.66, 2.82], "correction_for_the_hole's_images_already_included_eV": 2.38}}, {"line": "F 1s", "atom": "F7", "which_is": "surface F bonded to 3 Hf", "atoms_like_it_with_itself": 2, "bond_lengths_ang": {"Hf": [2.16, 2.18, 2.55]}, "height_over_the_clean_face's_outermost_heavy_atom_ang": -3.6, "binding_energy_eV": {"r²SCAN": 692.62, "HSE06": 692.65, "PBEsol": 692.4}, "in_r²SCAN": {"bader_charge_without_and_with_the_hole_e": [-0.78, -0.06], "range_of_the_like_atoms'_initial-state_shifts_from_this_one_eV": [0.0, 0.34], "correction_for_the_hole's_images_already_included_eV": 2.45}}], "agreement_of_the_functionals": {"shifts_whose_sign_they_agree_on": 5, "shifts_whose_sign_they_disagree_on": 0, "other_shifts_within_0.1_eV_of_zero_in_one_or_more": 1, "their_mean_span": "0.08 eV, or 12% of the shifts' mean size"}, "clean_face's_top_atoms'_binding_energies_in_r²SCAN_eV": ["F bonded to Hf, 0.0 Å deep: 690.96", "Hf bonded to 5 F and 3 O, 1.8 Å deep: 24.59", "F bonded to 2 Hf, 0.9 Å deep: 692.22", "F bonded to 3 Hf, 1.4 Å deep: 693.89", "Hf bonded to 5 F and 4 O, 2.1 Å deep: 25.17", "Hf bonded to 3 O and 4 F, 2.2 Å deep: 24.73", "Hf bonded to 3 F and 4 O, 2.7 Å deep: 24.60"], "structure": {"about": "In Å, with z along the outward normal. The atoms with lines are numbered, and the rest of the species and the slab's nearest atoms follow.", "cell_ang": [[11.87, 0.0, 0.0], [-4.945, 11.033, 0.0], [0.0, 0.0, 25.0]], "atoms": ["Hf1 0.00 0.00 0.00", "I2 -1.61 2.46 -0.84", "I3 -1.79 -0.48 1.93", "Hf4 -1.58 2.44 -3.80", "F5 -1.42 -0.68 -1.51", "Hf6 -0.20 4.99 -7.03", "F7 -0.08 3.27 -5.15", "I 1.45 -2.29 0.22", "I 1.72 1.71 1.17", "O -2.09 4.33 -3.52", "Hf -1.90 -1.25 -3.40", "O -2.13 4.38 -6.77", "O -1.84 1.70 -5.70", "O -0.08 5.62 -5.06", "O -1.31 6.79 -7.18", "F -2.79 0.80 -3.18", "Hf 1.49 4.48 -4.29", "O -0.58 4.75 -9.15", "F 0.47 2.64 -3.10", "O 0.32 2.93 -7.58", "O 1.10 6.56 -7.87", "O 1.88 4.54 -6.36", "F 1.07 0.19 -1.96", "F -0.50 0.47 -3.84", "O -3.71 2.71 -4.49", "F -0.23 -2.40 -2.67", "F -3.92 -1.21 -2.41", "O 1.08 0.92 -5.97", "O 2.60 2.67 -4.68", "Hf 2.35 2.49 -6.85", "Hf -0.67 0.99 -7.25", "F 0.49 5.13 -2.68", "Hf 1.65 0.99 -3.72"]}, "run_times": ["the ground state of a slab in VASP, in PBEsol and then r²SCAN and then HSE06, with its answer to a field (137 atoms): 4,047 s on 16 vCPUs (Intel Xeon).", "a core hole of a slab in VASP, in PBEsol and then r²SCAN and then HSE06, 7 runs (137 atoms): 2,315 to 7,839 s each on 16 vCPUs (AMD EPYC, Intel Xeon)."]}